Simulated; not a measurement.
{"formula": "C14H18N2OS", "space_group": "P-1", "property": "orbital make-up of the electronic states", "method": {"name": "r²SCAN+rVV10, with Löwdin's projections of the states", "program": "our DFT code", "known_error": "In our tests on 61 crystals, our DFT code and VASP agreed within 0.05 eV on a centre and 1 point on a share nine times in ten, but another choice of orbitals often changes a share by 10 to 60% of itself, and typically moves a centre by 0.1 eV, or by 0.3 for an early metal's d and 0.7 for a metal's p."}, "notes": ["Our DFT code projects the states on free atoms' orbitals, made orthogonal by Löwdin's method, and our own script averages over energy, so counts and shares are approximate.", "A shell's centre is the mean energy of the middle 80% of its filled states, over all its element's atoms, and its marks are the means around their 10% and 90% points. Its count includes its share of the bonds, so a formally empty shell has one too.", "Energies are from the valence-band top, and states are counted down to −12 eV. A shell may have gaps between its marks, so its centre is a mean and needn't be a level. Weight in a distant band can pull a mark far out, and the centre too.", "The shares of the highest filled and the lowest empty state are means over any states that are degenerate with them. Those within 0.3 eV can differ, since a flatter band nearby can outweigh that state.", "The rest of the states lies in shells that aren't named, such as most elements' outer s, or in no orbital, as between the atoms.", "The remaining notes are on the crystal's structure and ground state.", "In a crystal of molecules, the gap in r²SCAN+rVV10 was typically 35 to 45% narrower than by G₀W₀ in our tests."], "caution": "Some of these results are doubtful; see the notes after them.", "values": {"filled_shells": {"C 2p": {"electrons_per_atom": 2.8, "centre_eV": -4.86, "lower_mark_eV": -9.4, "upper_mark_eV": -1.6}, "H 1s": {"electrons_per_atom": 0.7, "centre_eV": -5.44, "lower_mark_eV": -9.9, "upper_mark_eV": -2.3}, "O 2p": {"electrons_per_atom": 4.6, "centre_eV": -3.8, "lower_mark_eV": -7.3, "upper_mark_eV": -1.2}, "N 2p": {"electrons_per_atom": 3.7, "centre_eV": -6.32, "lower_mark_eV": -10.8, "upper_mark_eV": -1.3}, "S 3p": {"electrons_per_atom": 4.4, "centre_eV": -1.27, "lower_mark_eV": -4.8, "upper_mark_eV": -0.1}}, "shares_within_0.3_eV_of_the_valence_band_top_percent": {"S 3p": 70, "C 2p": 18, "N 2p": 7, "O 2p": 2, "H 1s": 1, "the rest": 2}, "shares_within_0.3_eV_of_the_conduction_band_bottom_percent": {"C 2p": 61, "S 3p": 13, "O 2p": 11, "N 2p": 9, "H 1s": 1, "the rest": 6}, "shares_of_the_highest_filled_state_percent": {"S 3p": 73, "C 2p": 18, "N 2p": 5, "O 2p": 2, "H 1s": 1, "the rest": 2}, "shares_of_the_lowest_empty_state_percent": {"C 2p": 63, "O 2p": 11, "S 3p": 11, "N 2p": 7, "H 1s": 2, "the rest": 6}}, "structure": {"cell": {"a": 6.631, "b": 8.948, "c": 12.283, "alpha": 99.47, "beta": 105.21, "gamma": 109.31}, "sites": [["C", "2i", 0.0095, 0.361, 0.1905], ["C", "2i", 0.0298, 0.125, 0.4133], ["C", "2i", 0.067, 0.2695, 0.0944], ["C", "2i", 0.0942, 0.8656, 0.2887], ["C", "2i", 0.1232, 0.1345, 0.7355], ["C", "2i", 0.1464, 0.8705, 0.994], ["C", "2i", 0.1541, 1.0045, 0.6729], ["C", "2i", 0.17, 0.5731, 0.8627], ["C", "2i", 0.2193, 0.5004, 0.2775], ["C", "2i", 0.2463, 0.1254, 0.4351], ["C", "2i", 0.2787, -0.0049, 0.3735], ["C", "2i", 0.3309, 0.8102, 0.0449], ["C", "2i", 0.3841, 0.7149, 0.949], ["C", "2i", 0.3797, 0.6484, 0.4903], ["H", "2i", 0.0051, 0.2249, 0.4636], ["H", "2i", 0.0626, 0.725, 0.7624], ["H", "2i", 0.0684, 0.4658, 0.4031], ["H", "2i", 0.104, 0.9306, 0.0646], ["H", "2i", 0.0989, 0.4849, 0.9087], ["H", "2i", 0.1211, 0.7651, 0.241], ["H", "2i", 0.1464, 0.3575, 0.0507], ["H", "2i", 0.1934, 0.2232, 0.1342], ["H", "2i", 0.2108, 0.9642, 0.9503], ["H", "2i", 0.2103, 0.5072, 0.7936], ["H", "2i", 0.2679, 0.2357, 0.8016], ["H", "2i", 0.276, 0.7292, 0.0987], ["H", "2i", 0.3218, 1.0019, 0.6916], ["H", "2i", 0.4479, -0.0043, 0.3934], ["H", "2i", 0.4247, 0.2864, 0.6073], ["H", "2i", 0.4595, 0.7972, 0.9005], ["H", "2i", 0.4847, 0.9147, 0.1037], ["H", "2i", 0.5098, 0.6668, 0.9871], ["O", "2i", 0.3784, 0.5814, 0.2505], ["N", "2i", 0.2143, 0.5323, 0.3904], ["N", "2i", 0.4322, 0.2558, 0.5246], ["S", "2i", 0.3372, 0.654, 0.6194]], "relaxed_in": "r²SCAN+rVV10", "starting_structure": "a measured one from the Crystallography Open Database"}, "ground_state": {"method": "r²SCAN+rVV10", "program": "our DFT code", "energy_above_hull_meV_per_atom": 126, "magnetic_order": "none"}, "notes_on_the_results": {"notes": ["What a shell has below the lowest energy that is counted, as in the 2s bands of N, O and F, is left out, so its count can be short. That limit may run through a band here, so the marks and centres of N 2p may depend on it.", "The remaining notes are on the crystal's structure and ground state.", "Its volume ends 7% smaller than in the measured structure from which it began. The calculation leaves out thermal and zero-point expansion."]}, "run_times": {"this_property": ["Our DFT code, r²SCAN+rVV10 single point with density of states (72 atoms, 45 k-points, 350-point k-mesh for the density of states): 8.0 min on 16 vCPUs (Intel Xeon)."]}}